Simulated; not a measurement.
{"formula": "Mg2Ag2Au3", "space_group": "C2/m", "property": "electric field gradients and quadrupole couplings", "method": {"name": "r²SCAN", "program": "dft", "known_error": "These runs use's own PAW data, which differ from the ground state's."}, "notes": ["The gradients are for atoms at rest. Vzz is the tensor's principal value of largest size. A coupling is the size of eQVzz/h, for the isotope's tabulated quadrupole moment Q (Stone, IAEA, INDC(NDS)-0833, 2021). A site's number counts its element's sites in the structure's order.", "Spin–orbit coupling is left out, which can move the gradients at and beside Au. In our tests it moved some heavy elements' by next to nothing, and Bi's in Bi₂Se₃ by over half."], "caution": "Some of these results are doubtful; see the notes after them.", "structure": {"cell": {"a": 9.184, "b": 4.09, "c": 6.575, "beta": 97.85}, "sites": [["Mg", "4i", 0.4234, 0, 0.2629], ["Ag", "4i", 0.1392, 0, 0.4286], ["Au", "2a", 0, 0, 0], ["Au", "4i", 0.2831, 0, 0.8461]], "relaxed_in": "r²SCAN", "starting_structure": "a calculated one from the Alexandria database"}, "values": {"sites": {"Mg": {"Vzz_1e21_V_per_m2": 0.42, "asymmetry": 0.71, "isotope": "25Mg", "quadrupole_coupling_size_MHz": 2.04, "highest_NQR_line_MHz": 0.566}, "Ag": {"Vzz_1e21_V_per_m2": -3.52, "asymmetry": 0.17}, "Au1": {"Vzz_1e21_V_per_m2": -12.4, "asymmetry": 0.02, "Vzz_axis": "at 83° to its shortest bond (to Mg)", "isotope": "197Au", "quadrupole_coupling_size_MHz": 165, "highest_NQR_line_MHz": 82.3}, "Au2": {"Vzz_1e21_V_per_m2": -2.58, "asymmetry": 0.01, "Vzz_axis": "at 83° to its shortest bond (to Mg)", "isotope": "197Au", "quadrupole_coupling_size_MHz": 34.2, "highest_NQR_line_MHz": 17.1}}}, "ground_state": {"method": "r²SCAN", "program": "dft", "energy_above_hull_meV_per_atom": 52, "magnetic_order": "none"}, "notes_on_the_results": {"notes": ["At Au2, a coarser mesh of k-points changes the gradient by 6%.", "By Löwdin's projections in the DFT code, Au1's d orbitals hold 9.81 electrons, and dxy + dx²−y² − (dxz + dyz)/2 − dz² is +0.01, with z along the axis of Vzz; Au2's d orbitals hold 9.81 electrons, and dxy + dx²−y² − (dxz + dyz)/2 − dz² is 0.00, with z along the axis of Vzz. These counts move charge from anions to cations, so they compare only between sites with like neighbours, and to about 0.03 electron. A positive imbalance makes Vzz more positive, but uneven p orbitals, which aren't counted, often outweigh it.", "The gradient at Au1 and Au2 is less sure than the known error says. Those of linear gold(I) were 11 to 38% too small, and those of square-planar gold(III) up to 1.9 mm/s off, most of all where the measured one is near zero.", "At Mg and Ag, a coarser mesh of k-points may change the gradient by up to a quarter, or by 0.04 × 10²¹ V/m² where it is small."]}, "run_times": {"this_property": ["r²SCAN single point with electric field gradients (7 atoms, 3,520 k-points): 92 s on 16 vCPUs (Intel Xeon).", "r²SCAN single point with electric field gradients on a coarser k-mesh as a check (7 atoms, 1,600 k-points): 95 s on 4 vCPUs (Intel Xeon).", "r²SCAN single point (7 atoms, 768 k-points): 13 s on 16 vCPUs (AMD EPYC).", "Together these used 34 vCPU-minutes."]}}